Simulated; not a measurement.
{"formula": "K2MnF6", "space_group": "Fm-3m", "property": "effective masses", "method": {"name": "r²SCAN+U without spin–orbit coupling or phonons, as the bare bands' conductivity masses, averaged over each edge's carriers at 300 K", "program": "The DFT code and BoltzTraP2 26.3.1"}, "notes": ["The distance to the next band is the least at one k-point, among the states within 0.1 eV of the edge.", "The masses are averaged over magnetic domains.", "The moments are held in their order, which a real crystal may have lost at 300 K. Another order, even of nearly the same energy, can halve or double a heavy mass.", "These masses can depend strongly on the U, and with the same U two codes differed by a quarter in one of our tests. Real carriers in such a crystal may hop as small polarons, which are left out.", "The remaining notes are on the crystal's structure and ground state.", "In our tests on five chlorides and bromides, the gap in r²SCAN with a U was up to 1.5 eV too narrow. We have tested no fluoride, whose gap may be several eV too narrow.", "r²SCAN+U can choose the wrong magnetic order, or give one to a crystal that really has none."], "caution": "Some of these results are doubtful; see the notes after them.", "structure": {"cell": {"a": 8.123}, "sites": [["K", "8c", 0.25, 0.25, 0.25], ["Mn", "4a", 0, 0, 0], ["F", "24e", 0.2228, 0, 0]], "relaxed_in": "r²SCAN+U (U = 1.7 eV on Mn)", "starting_structure": "a calculated one from the Materials Project"}, "values": {"electron_mass_mₑ": 5.4, "electron_density_of_states_mass_mₑ": 5.6, "effective_density_of_conduction_states_at_300_K_per_cm3": 3.3e+20, "distance_to_the_next_conduction_band_of_its_spin_eV": 0.07, "hole_mass_mₑ": 9.8, "hole_density_of_states_mass_mₑ": 9.9, "effective_density_of_valence_states_at_300_K_per_cm3": 7.8e+20, "distance_to_the_next_valence_band_of_its_spin_eV": 0.0}, "ground_state": {"method": "r²SCAN+U", "program": "dft", "energy_above_hull_meV_per_atom": 5, "magnetic_order": "antiferromagnetic", "kind_of_order_is_decided_in_this_method": false}, "notes_on_the_results": {"notes": ["The magnetic cell is twice as large as the crystal's primitive cell. That folds the bands, so the next band can be the same one, brought from another wavevector.", "A check of the slopes at some points suggests that the interpolation makes the holes about 8% too heavy.", "The remaining notes are on the crystal's structure and ground state.", "The crystal lies 5 meV per atom above another structure of this formula, one built by analogy with a form of K₂TcF₆, in space group P-3m1.", "The magnetic order is undecided, since the lowest states are too close to rank with confidence.", "The gap depends on the order: in r²SCAN+U and on the same k-points, another state, with a net moment of 3.0 μB per formula unit, has a gap that is 0.08 eV narrower."], "on_the_method": {"known_error": "We have no test on magnets or on bands as narrow as its electrons' and holes', whose masses depend strongly on the functional and the U, and whose real carriers often hop as small polarons."}}, "run_times": {"this_property": ["r²SCAN+U single point with band energies, 4 runs (18 atoms, 216 k-points, spin-polarised): from 12 s (bands at 30 k-points) to 34 s (bands at 320 k-points) on 16 vCPUs, summing to 1.7 min.", "BoltzTraP2, band interpolation and Boltzmann transport (18 atoms, 18 bands, 164 irreducible k-points): 6 s on 4 vCPUs (AMD EPYC).", "Together these used 28 vCPU-minutes."]}}